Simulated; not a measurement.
{"formula": "VIr2Zn2", "space_group": "Cmmm", "property": "altermagnetism and spin splitting", "method": {"name": "r²SCAN", "program": "dft", "known_error": "Its classing of a given order agreed with a second analysis for all 137 antiferromagnets in our tests, so it is as sure as the calculated order and structure."}, "notes": ["The values leave out spin–orbit coupling.", "The remaining notes are on the crystal's structure and ground state.", "r²SCAN can give a metal moments that are too large, or that the real one lacks, and can choose the wrong order."], "caution": "The crystal's structure or ground state is in some doubt; see the notes after the results.", "structure": {"cell": {"a": 2.799, "b": 18.086, "c": 2.842}, "sites": [["V", "2a", 0, 0, 0], ["Ir", "4j", 0, 0.4082, 0.5], ["Zn", "4i", 0, 0.1886, 0]], "relaxed_in": "r²SCAN", "starting_structure": "a calculated one from the Alexandria database"}, "values": {"is_altermagnet": false, "largest_spin_moment_within_a_sphere_μB": 0.6}, "ground_state": {"method": "r²SCAN", "program": "dft", "energy_above_hull_meV_per_atom": 65, "magnetic_order": "antiferromagnetic", "kind_of_order_is_decided_in_this_method": false}, "notes_on_the_results": {"notes": ["In the calculated order, spins are parallel out to 8.97 Å, and opposed in all of the V–V pairs at 9.15 Å and in all at 9.58 Å. The real crystal's pattern can be another.", "It isn't an altermagnet, since a translation takes one spin's atoms to the other's, which makes the two spins' bands the same at every k-point. None of the orders that were searched is one.", "The remaining notes are on the crystal's structure and ground state.", "The magnetic order is undecided, since the lowest states are too close to rank with confidence."]}}